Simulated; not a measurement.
{"formula": "Tb3CuSiSe7", "space_group": "P6_3", "property": "effective masses", "method": {"name": "r²SCAN without spin–orbit coupling or phonons, as the bare bands' conductivity masses, averaged over each edge's carriers at 300 K", "program": "Our DFT code and BoltzTraP2 26.3.1", "known_error": "We have no test with 4f electrons in the core, and in our tests against HSE06 with spin–orbit coupling, r²SCAN's mean masses were 8% off for the electrons of 12 semiconductors and 13% off for the holes of nine, which were mostly too light."}, "notes": ["A carrier's mass is the harmonic mean over directions.", "The distance to the next band is the least at one k-point, among the states within 0.1 eV of the edge.", "Real 4f levels, which are left out, can lie within the gap, and then take the place of a band edge.", "Coordinates of k are in the reciprocal axes of the conventional cell.", "The remaining notes are on the crystal's structure and ground state.", "Tb is calculated as trivalent, with its 4f electrons held in the core, so their moment and levels are left out. Its PAW file is pslibrary's, regenerated with an added f projector that was set by agreement with VASP.", "r²SCAN puts Cu's and Ag's filled d levels too high, so such a compound's gap is typically 0.6 to 1.1 eV too narrow, and can close."], "structure": {"cell": {"a": 10.329, "c": 6.017}, "sites": [["Tb", "6c", 0.1328, 0.3562, 0], ["Cu", "2a", 0, 0, 0.452], ["Si", "2b", "1/3", "2/3", 0.5903], ["Se", "2b", "1/3", "2/3", 0.2162], ["Se", "6c", 0.0985, 0.2595, 0.468], ["Se", "6c", 0.1017, 0.5794, 0.7425]], "relaxed_in": "r²SCAN", "starting_structure": "a calculated one from the Materials Project"}, "values": {"electron_mass_mₑ": 0.73, "electron_density_of_states_mass_mₑ": 1.1, "effective_density_of_conduction_states_at_300_K_per_cm3": 2.8e+19, "conduction_bottom_at": "K", "distance_to_the_next_conduction_band_eV": 0.46, "hole_mass_mₑ": 1.0, "hole_masses_by_direction_mₑ": {"in the ab plane": 0.76, "along c": 3.9}, "hole_density_of_states_mass_mₑ": 1.9, "effective_density_of_valence_states_at_300_K_per_cm3": 6.5e+19, "valence_top_at": "near k = (0, 0, 0.24)", "distance_to_the_next_valence_band_eV": 0.0}, "ground_state": {"method": "r²SCAN", "program": "our DFT code", "energy_above_hull_meV_per_atom": 0, "magnetic_order_without_4f_moments": "none"}, "run_times": {"this_property": ["Our DFT code, r²SCAN single point with band energies, 6 runs (24 atoms, 36 k-points): from 17 s (bands at 16 k-points) to 3.5 min (bands at 320 k-points) on 16 vCPUs (AMD EPYC), summing to 10 min.", "Our DFT code, r²SCAN single point with band energies (24 atoms, 36 k-points, bands at 1 k-point): 50 s on 4 vCPUs (Intel Xeon).", "BoltzTraP2, band interpolation and Boltzmann transport (24 atoms, 5 bands, 304 irreducible k-points): 10 s on 4 vCPUs (AMD EPYC).", "Together these used 2.8 vCPU-hours."]}}